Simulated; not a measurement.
{"formula": "Sn(IO3)4", "space_group": "P-1", "property": "point defect", "of": {"defect": "interstitial O"}, "method": {"name": "HSE06 supercell at one k-point, with the atoms held where r²SCAN+rVV10 left them after a search in PBEsol, and corrected for its size", "program": "VASP 6.6.1, with our DFT code for the band gap and the permittivities, and pydefect 0.10.1 for the correction"}, "notes": ["Charges from +4 to −2 were calculated, in a supercell of 68 atoms whose images lie 10.3 Å apart. There, at one mean-value k-point, away from Γ, VASP relaxed 23 defect structures with PBEsol, and then, with r²SCAN+rVV10, the best at each charge that the defect held. A relaxation stops, often at its first step in the second functional, once it is predicted to gain under 4 meV more in the first or 8 meV in the second, and that gain is counted. One that runs out of steps may have up to 50 meV left. The size correction (after Kumagai and Oba) uses a static permittivity of 8.3 to 13.5 by axis.", "Each charge's spin was chosen at a k-point that splits degenerate levels, and in PBEsol unless another came close there, so a higher one may be the true one. Only its likeliest places were calculated, so a lower one may have been missed. Only the nearest neighbours are listed, so longer bonds may be left out.", "The remaining notes are on the crystal's structure and ground state.", "The gap in r²SCAN+rVV10 is typically 20 to 30% too narrow, by our tests."], "caution": "Some of these results are doubtful; see the notes after them.", "values": {"host_band_gap_eV": 4.21, "stable_charges": null, "transition_levels": [{"charges": "+3/+1", "above_valence_band_eV": null, "below_conduction_band_eV": null}, {"charges": "+1/0", "above_valence_band_eV": null, "below_conduction_band_eV": null}, {"charges": "0/-2", "above_valence_band_eV": null, "below_conduction_band_eV": null}]}, "structure": {"cell": {"a": 5.054, "b": 6.196, "c": 8.338, "alpha": 88.43, "beta": 88.81, "gamma": 89.26}, "sites": [["Sn", "1a", 0, 0, 0], ["I", "2i", 0.0142, 0.2946, 0.6544], ["I", "2i", 0.4969, 0.2293, 0.2598], ["O", "2i", 0.1435, 0.2515, 0.8605], ["O", "2i", 0.1585, 0.563, 0.6209], ["O", "2i", 0.2143, 0.0563, 0.2], ["O", "2i", 0.2672, 0.1377, 0.5533], ["O", "2i", 0.3057, 0.7996, 0.9261], ["O", "2i", 0.3479, 0.4818, 0.2094]], "relaxed_in": "r²SCAN+rVV10", "starting_structure": "a measured one from the Crystallography Open Database"}, "ground_state": {"method": "r²SCAN+rVV10", "program": "our DFT code", "energy_above_hull_meV_per_atom": 4, "magnetic_order": "none"}, "notes_on_the_results": {"notes": ["VASP then ran HSE06 on six of the defect's structures and on the perfect cell, with the atoms held. Those are the states that were stable in r²SCAN or might become so, and the hybrid hasn't tested any other charge. The valence-band top is the perfect cell's highest level, moved by r²SCAN's step from its k-point to the true top, and the gap of 4.2 eV is HSE06's by our DFT code. These values leave out spin–orbit coupling, which narrows the ground state's gap by 0.04 eV.", "The study in r²SCAN has these doubts. The closed shell at a charge of +2 came out unstable beside a stable open one, from whose structure it wasn't started. So a lower form or spin of it may have been missed, and its energy and levels aren't settled. The hybrid ran only on its structures, so a level beside a charge of +2 isn't settled here either.", "As the Fermi level rises through the gap, the defect's charge seems to go from +3 to +1, then 0, then −2. (+3/+1) isn't settled, and came out 0.72 eV above the valence-band top and 3.49 eV below the conduction-band bottom. It takes more than one electron at once (negative U), and there the charge +2 lies 0.72 eV higher. (+1/0) isn't settled, and came out 1.84 eV above the valence-band top and 2.37 eV below the conduction-band bottom. (0/−2) isn't settled: at a charge of −1, the search for a trapped hole found only one that has at most a quarter of its orbital on any one atom, and whose depth this method can't give. Such a carrier can still be a small polaron that one atom shares with its neighbours. By r²SCAN or r²SCAN+rVV10, with the self-interaction taken out, most that we examined had over two thirds of their orbital on seven atoms. Whatever that state's energy, the charges 0 and −2 cross 2.26 eV above the valence-band top and 1.95 eV below the conduction-band bottom. The charge of 0 may not be stable at all, since the state at a charge of −1 may lie lower.", "Counting from the valence-band top, the study from r²SCAN+rVV10's energies, in the same gap, has (+3/+1) at 0.71 eV; (+1/0) at 1.73 eV; (0/−2) unsettled at 2.20 eV. Not all of that study's levels are settled.", "At a charge of −2, it has 1 I at 1.78 Å, and one O atom has moved 1.0 Å away from it. At a charge of 0, it has 1 O at 1.44 Å, and one O atom has moved 0.8 Å away from it. At a charge of +1, with one unpaired electron and 89% of the atoms' spin on two O, it has 1 O at 1.34 Å. At a charge of +3, with one unpaired electron and 86% of the atoms' spin on two O, it has 2 O at 1.34 to 1.42 Å, and one O atom has moved 1.0 Å towards it.", "At a charge of +3, HSE06 leaves a force of 1.7 eV/Å, net of any in the perfect cell, on an atom, so that state might gain up to some tenths of an eV by relaxing.", "HSE06 often makes so wide a gap too narrow, by a few tenths of an eV or, in the widest, by over 2 eV, so levels may lie further from one edge or both than is given, and one just inside the true gap may be missed."], "on_the_method": {"known_error": "This sort of defect wasn't checked systematically, but donors' levels deeper than 0.1 eV were 0.3 eV from measured ones on average, and anion vacancies' 0.5 eV."}}, "run_times": {"this_property": ["Our DFT code, r²SCAN single point (17 atoms, 36 k-points): 15 s on 4 vCPUs (AMD EPYC).", "Our DFT code, r²SCAN single point (17 atoms, 144 k-points): 12 s on 16 vCPUs (AMD EPYC).", "Our DFT code, r²SCAN single point with band energies, 3 runs (17 atoms, 36 k-points): from 8 s (bands at 30 k-points) to 17 s (bands at 131 k-points) on 16 vCPUs (AMD EPYC), summing to 35 s.", "Our DFT code, HSE06 single point with band energies (17 atoms, 24 k-points, bands at 5 k-points): 77 s on 16 vCPUs (AMD EPYC).", "Our DFT code, r²SCAN single point with band energies (17 atoms, 72 k-points, bands at 4 k-points): 8 s on 16 vCPUs (AMD EPYC).", "Our DFT code, r²SCAN DFPT Γ-point phonons, permittivity and Born charges with their ground state (17 atoms, 36 k-points, further k-points of its own for the field's response): 36 s on 16 vCPUs (AMD EPYC).", "pydefect, finite-size charge corrections, 38 runs: 2 to 4 s each on 4 vCPUs, summing to 89 s.", "Its runs, timed or not, include those on the perfect crystal, and the semilocal search for the defect's structures."]}}